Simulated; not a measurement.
{"formula": "Co5Zn", "space_group": "C2/m", "property": "orbital make-up of the electronic states", "method": {"name": "r²SCAN, with Löwdin's projections of the states", "program": "our DFT code", "known_error": "In our tests on 61 crystals, our DFT code and VASP agreed within 0.05 eV on a centre and 1 point on a share nine times in ten, but another choice of orbitals often changes a share by 10 to 60% of itself, and typically moves a centre by 0.1 eV, or by 0.3 for an early metal's d and 0.7 for a metal's p."}, "notes": ["Our DFT code projects the states on free atoms' orbitals, made orthogonal by Löwdin's method, and our own script averages over energy, so counts and shares are approximate.", "A shell's centre is the mean energy of the middle 80% of its filled states, over all its element's atoms, and its marks are the means around their 10% and 90% points. Its count includes its share of the bonds, so a formally empty shell has one too.", "In our tests against measurement (in arXiv:1505.05245 and arXiv:2007.11150), r²SCAN put the d states of Zn and Cd 1.6 to 3.2 eV too high.", "Energies are from the Fermi level, and states are counted down to −12 eV, or −17 for Zn 3d. A shell may have gaps between its marks, so its centre is a mean and needn't be a level. Weight in a distant band can pull a mark far out, and the centre too.", "Densities of states are of both spins, and are converged to about 5%, except beside narrow peaks and in dips. Those at the Fermi level are averaged over about 0.1 eV, so beside a steep edge they take in its tail.", "The rest of the states lies in shells that aren't named, such as most elements' outer s, or in no orbital, as between the atoms. Most metals' empty p shells aren't projected on, so their neighbours' counts and shares take in part of that weight.", "The remaining notes are on the crystal's structure and ground state.", "r²SCAN puts the magnetic metals Cr, Fe and Co too low in energy beside many of their compounds, so one that has been made can seem unstable, most of all where that element is among its competing phases.", "r²SCAN can give a metal moments that are too large, or that the real one lacks, and can choose the wrong order."], "values": {"filled_shells": {"Co 3d": {"electrons_per_atom": 7.8, "centre_eV": -2.87, "lower_mark_eV": -4.9, "upper_mark_eV": -1.0}, "Zn 3d": {"electrons_per_atom": 9.9, "centre_eV": -7.78, "lower_mark_eV": -8.2, "upper_mark_eV": -6.9}}, "states_at_the_fermi_level_per_eV_per_atom": 0.6, "mean_states_per_eV_per_atom_in_ranges_from_the_fermi_level": {"−1.5 to 0 eV": 0.88, "−0.3 to 0 eV": 0.55, "0 to 0.3 eV": 0.86, "0 to 1.5 eV": 1.03}, "shares_at_the_fermi_level_percent": {"Co 3d": 83, "the rest": 17}, "states_at_the_fermi_level_per_eV_per_atom_of_its_element": {"Co 3d": 0.6, "Zn 3d": 0.012}}, "structure": {"cell": {"a": 10.595, "b": 2.544, "c": 5.138, "beta": 103.98}, "sites": [["Co", "2a", 0, 0, 0], ["Co", "4i", 0.3289, 0, 0.6699], ["Co", "4i", 0.3301, 0, 0.1591], ["Zn", "2c", 0, 0, 0.5]], "relaxed_in": "r²SCAN", "starting_structure": "a calculated one from the Alexandria database"}, "ground_state": {"method": "r²SCAN", "program": "our DFT code", "energy_above_hull_meV_per_atom": 48, "magnetic_order": "ferromagnetic"}, "notes_on_the_results": {"notes": ["Within 1.5 eV of the Fermi level the density of states, per eV and atom and averaged over about 0.1 eV, is highest (1.41) at the lower end of that range. Within 1.5 eV of the Fermi level it is lowest (0.54) at −0.20 eV."]}, "run_times": {"this_property": ["Our DFT code, r²SCAN single point with density of states (6 atoms, 1,372 k-points, 8,788-point k-mesh for the density of states, spin-polarised): 2.0 min on 16 vCPUs (AMD EPYC)."]}}